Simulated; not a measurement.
{"formula": "Sr3Cu2Sb4", "space_group": "C2/m", "property": "optical response and colour of a metal", "method": {"name": "r²SCAN+rVV10", "program": "dft", "known_error": "In our tests on 21 metals, its reflectance near 633 nm missed the measured one by 4 percentage points in the median, but by 19 to 28 in copper, TiN and AuAl₂, and in an earlier test by 38 in VN."}, "notes": ["The spectrum is that of independent particles, without local fields or spin–orbit coupling. The free electrons' damping isn't calculated, but taken as 0.1 eV. The transitions between bands are smeared by 0.1 eV, and their lifetimes, which would smooth peaks and dips, are left out.", "A reflectance is a flat surface's at normal incidence, and the colour is that of its mirror reflection in daylight. They and ε are means over polarisations. The film is free-standing and has that mean ε, and the sunlight is AM1.5G. The sphere is far smaller than the wavelength, and a value for a range is a mean over photon energy.", "r²SCAN+rVV10 puts the filled d bands of Cu too high, so any transitions from them begin too low, in a true metal by some tenths of an eV."], "caution": "Some of these results are doubtful; see the notes after them.", "values": {"unscreened_plasma_energy_of_free_electrons_eV": null, "polarisation_of_plasmon_and_onset": "none, as they are those of the mean ε", "lowest_plasmon_eV": null, "interband_onset_eV": null, "reflectance_percent": {"450 nm": 45, "550 nm": 44, "633 nm": 48, "650 nm": 47}, "permittivity_at_633_nm": {"ε1": 2.6, "ε2": 14}, "interband_ε2": {"0.5 eV": 26, "0.75 eV": 29, "1 eV": 32, "1.25 eV": 27, "1.5 eV": 18, "2 eV": 14, "3 eV": 12, "5 eV": 6.7}, "colour_CIELAB": {"L*": 73, "a*": 4, "b*": 1, "C*": 4}, "sunlight_absorbed_by_an_opaque_piece_percent": 51, "daylight_through_a_10_nm_film_percent": 36, "width_of_hyperbolic_range_eV": 0.0, "absorption_of_a_small_sphere_in_water_um2_per_um3": {"400 to 700 nm": 16, "700 to 1350 nm": 4.3}, "mean_interband_ε2_from_800_to_2500_nm": 27}, "structure": {"cell": {"a": 12.377, "b": 4.563, "c": 9.35, "beta": 104.44}, "sites": [["Sr", "2a", 0, 0, 0], ["Sr", "4i", 0.3534, 0, 0.3365], ["Cu", "4i", 0.3763, 0, 0.7144], ["Sb", "4i", 0.0794, 0, 0.3699], ["Sb", "4i", 0.2876, 0, 0.9288]], "relaxed_in": "r²SCAN+rVV10", "starting_structure": "a calculated one from the Alexandria database"}, "ground_state": {"method": "r²SCAN+rVV10", "program": "dft", "energy_above_hull_meV_per_atom": 85, "magnetic_order": "none"}, "notes_on_the_results": {"notes": ["In this method it is a semimetal, whose few free carriers depend on how the Fermi level is smeared. Their plasma energy comes out about 0.8 eV (1.1 along b, 0.8 at 30° from c and 0.2 at 44° from a), which is too rough to count as a value, and the plasmon gets none either.", "Up to 8 eV, the mean ε₂ of the transitions between bands has a local peak of 32 at 1.0 eV. It is already over 1 at 0.3 eV, the lowest energy that is looked at, so no onset is given.", "At 633 nm, by axis, ε is −8.7 + 19i at 31° from c, 5.8 + 16i along b and 11 + 9.0i at 45° from a. Depending on the polarisation, the reflectance runs from 36 to 63%, a contrast of 27 points.", "The absorption of a small sphere of it in water has no strong, clear peak between 0.5 and 5 eV, but rises to 68 μm² per μm³ by 5 eV. The sphere's plasmon needs ε₁ near −3.5 and a small ε₂.", "From 1.12 eV to 6.33 eV, ε₁ is negative for one polarisation and positive for another. But to count as hyperbolic it has to be larger in size than ε₂ in both, and no such range is 0.05 eV wide. Within that stretch it comes nearest at 2.04 eV, where ε is −8.8 + 15i at 29° from c and 9.7 + 8.4i at 43° from a.", "The remaining notes are on the crystal's structure and ground state.", "The ground state's bands, in r²SCAN+rVV10, touch or overlap only slightly, and that functional can close a real gap."]}, "run_times": {"this_property": ["r²SCAN+rVV10 single point with independent-particle optics (9 atoms, 144 k-points, 72-point k-mesh for the optics, 149 bands, k·p interpolation between the k-points): 4.2 min on 4 vCPUs (Intel Xeon)."]}}